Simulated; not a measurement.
{"formula": "Cs2TaI5Cl", "space_group": "I4mm", "property": "magnetic ordering temperature, exchange couplings and magnons", "method": {"name": "r²SCAN+rVV10 fit to collinear orders' energies, with a classical Monte Carlo", "program": "The DFT code and UppASD 6.0.2", "known_error": "On insulators in our tests, it came within a quarter of the measured ordering temperature for 8 of 17, and was mostly too high."}, "notes": ["The couplings are from the energies of collinear orders, with the relaxed crystal held. 10 runs were made, in cells of up to 36 atoms. The k-meshes have 16 to 36 points.", "The Curie–Weiss temperature is much rougher than an ordering temperature, and can have the wrong sign where couplings compete.", "A coupling's neighbours are the number of such pairs that an atom of its first site has, on average.", "With the same couplings, quantum spins S would have mean-field and Curie–Weiss temperatures (S + 1)/S times as large as these classical ones.", "The values leave out spin–orbit coupling.", "The remaining notes are on the crystal's structure and ground state.", "Without a U, the gap in r²SCAN+rVV10 of a compound with moments on an open d shell can be several times too narrow.", "The magnetic orders were compared without spin–orbit coupling, which is strong on Ta, and can change which is lowest.", "r²SCAN+rVV10 can choose the wrong magnetic order, or give one to a crystal that really has none."], "caution": "Some of these results are doubtful; see the notes after them.", "structure": {"cell": {"a": 8.266, "c": 10.747}, "sites": [["Cs", "4b", 0, 0.5, 0], ["Ta", "2a", 0, 0, 0.2451], ["I", "2a", 0, 0, 0.5028], ["I", "8c", 0.2414, 0.2414, 0.25], ["Cl", "2a", 0, 0, 0.0265]], "relaxed_in": "r²SCAN+rVV10", "starting_structure": "a calculated one from the Alexandria database"}, "values": {"neel_temperature_K": 13, "mean_field_temperature_K": 30, "curie_weiss_temperature_K": -30, "model_keeps_the_order": true, "magnon_bandwidth_meV": 16, "mean_spins_with_what_they_induce_μB": {"Ta": 1.0}, "chief_couplings": [{"pair": "Ta–Ta", "distance_Å": 8.27, "neighbours": 4, "spins": "opposed", "J_meV": -1.96}]}, "ground_state": {"method": "r²SCAN+rVV10", "program": "dft", "energy_above_hull_meV_per_atom": 2, "magnetic_order": "antiferromagnetic"}, "notes_on_the_results": {"notes": ["They are fitted to E = −Σ J e·e over pairs of unit vectors, so a positive J favours parallel spins. There are 2 couplings, out to 8.3 Å, which take in those of longer bonds. Of the couplings, 1 is too small to tell from none, and taken as none. The fit misses the energies by 0.03 meV per spin, where those energies span 7.9 meV per spin.", "All of one atom's couplings add up to: Ta +7.84 meV. In such a sum each counts as positive where it favours this order. In the model, parallel spins lie 7.8 meV per spin above this order, with the structure held.", "In the model this order is stable against every small turn, so no spiral, canting or other order lies lower.", "In one direction its order has next to no stiffness, since its layers or chains are hardly coupled or since couplings cancel, and a lone layer or chain of such spins never quite orders. So the Monte Carlo's figure is only an estimate: the temperature at which the order spreads across the finite sample that was simulated, or across one of its layers. Whether and where the real crystal orders would depend on its anisotropy and on quantum fluctuations, which are left out.", "The magnons are from linear spin-wave theory without anisotropy, and long waves travel at 14 km/s in the fastest direction. The long waves' speed in the slowest direction couldn't be settled. But the long waves depend too much on distant couplings for that to be given as a value."]}, "run_times": {"this_property": ["r²SCAN+rVV10 single point, 10 runs (spin-polarised): from 12 s (18 atoms, 30 k-points) to 2.6 min (36 atoms, 16 k-points) on 16 vCPUs, summing to 7.6 min.", "UppASD, classical Heisenberg Monte Carlo temperature scan with the model's ground state and spin waves (2 spins and 4 couplings per cell, supercells of some thousands of spins): 31 s on 16 vCPUs (AMD EPYC).", "Together these used 2.2 vCPU-hours."]}}